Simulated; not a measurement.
{"formula": "Cu2CdSiSe4", "space_group": "I-42m", "property": "lattice thermal conductivity", "of": {"temperature_K": 300}, "method": {"name": "the phonons' Boltzmann equation with three-phonon, four-phonon and isotope scattering, and wave-like tunnelling between branches, on forces from r²SCAN", "program": "The DFT code, phono3py 4.13 and FourPhonon 1.3, with our own scripts for the force constants", "known_error": "In our test of r²SCAN near 300 K on 44 crystals that are bonded in three dimensions, it lay typically 13% above single crystals' measured values and 50% above polycrystals', and one in ten was off by a factor of 2."}, "notes": ["The crystal is taken as perfectly ordered, and any mixing of its elements on one kind of site, as in a solid solution, would usually lower the conductivity, and greatly if their masses differ widely.", "The conductivity is a mean over directions, for the perfect lattice as it is at 0 K, whether or not that survives to this temperature.", "The force constants were fitted to the forces in 140 randomly displaced supercells, with Born charges found by perturbation theory with r²SCAN.", "The strongest bonds set the cubic forces' share, which says little of a loosely held atom.", "The carriers' medians are weighted by the heat that each mode carries, and that of the free path needn't be the product of the other two. These medians follow whichever modes still carry the heat, so more scattering can raise them.", "Branches are counted from the lowest at each wavevector.", "The phonons' mesh has 1,210 wavevectors, and a listed mode's share of the heat is that of all its equivalent wavevectors together. The modes nearest Γ also stand for the longer waves that the mesh misses, so their shares, and those of the lowest frequencies, depend on the mesh. The four-phonon rates are sampled at random, so the lifetime and share of a mode that is scattered mostly that way can be far off.", "Tunnelling between branches is in the conductivity, and is left out of the shares of the heat and of the medians.", "The grains' walls are taken to scatter every phonon. The values by axis within one grain have the bulk crystal's tunnelling.", "Wavevectors q are in the reciprocal axes of the conventional cell.", "The remaining notes are on the crystal's structure and ground state.", "r²SCAN puts Cu's and Ag's filled d levels too high, so such a compound's gap is typically 0.6 to 1.1 eV too narrow, and can close."], "values": {"conductivity_W_per_m_K": 3.4, "conductivity_by_axis_W_per_m_K": {"a": 3.5, "b": 3.5, "c": 3.1}, "isotopically_pure_conductivity_W_per_m_K": 3.4, "conductivity_in_100_nm_grains_W_per_m_K": 1.6, "conductivity_by_axis_within_one_100_nm_grain_W_per_m_K": {"a": 1.7, "b": 1.7, "c": 1.3}, "frequency_below_which_heat_is_carried_in_100_nm_grains_cm-1": {"50%": 37, "90%": 78}, "percent_of_heat_by_the_lowest_three_branches_in_100_nm_grains": 73, "lattice_thermal_diffusivity_mm2_per_s": 1.9, "isochoric_heat_capacity_MJ_per_m3_K": 1.73, "heat_carriers": {"median_free_path_nm": 130, "median_speed_km_per_s": 2.2, "median_lifetime_ps": 49, "percent_of_heat_capacity_that_carries_half_the_heat": 0.33}, "frequency_below_which_heat_is_carried_cm-1": {"50%": 26, "90%": 57}, "percent_of_heat_by_frequency_cm-1": {"0 to 20": 26, "20 to 30": 30, "30 to 40": 20, "40 to 50": 9, "50 to 60": 5, "60 to 70": 3, "70 to 80": 2, "over 80": 4}, "percent_of_heat_by_branch": {"1": 35, "2": 28, "3": 23, "4": 2, "5": 3, "6": 4, "7 to 24": 5}, "modes_that_carry_the_most_heat": [{"branch": 3, "at": "q = (1/11, 0, 0)", "equivalent_wavevectors": 4, "frequency_cm-1": 22, "speed_km_per_s": 4.1, "lifetime_ps": 110, "percent_of_heat": 7.1}, {"branch": 1, "at": "q = (1/11, 0, 0)", "equivalent_wavevectors": 4, "frequency_cm-1": 13, "speed_km_per_s": 2.4, "lifetime_ps": 240, "percent_of_heat": 5.5}, {"branch": 2, "at": "q = (1/11, 0, 0)", "equivalent_wavevectors": 4, "frequency_cm-1": 13, "speed_km_per_s": 2.5, "lifetime_ps": 210, "percent_of_heat": 5.0}, {"branch": 1, "at": "q = (1/11, 0, 1/5)", "equivalent_wavevectors": 8, "frequency_cm-1": 14, "speed_km_per_s": 1.7, "lifetime_ps": 220, "percent_of_heat": 4.7}, {"branch": 3, "at": "q = (0, 0, 1/5)", "equivalent_wavevectors": 2, "frequency_cm-1": 24, "speed_km_per_s": 3.8, "lifetime_ps": 120, "percent_of_heat": 4.2}, {"branch": 3, "at": "q = (1/11, 0, 1/5)", "equivalent_wavevectors": 8, "frequency_cm-1": 35, "speed_km_per_s": 4.0, "lifetime_ps": 34, "percent_of_heat": 4.1}, {"branch": 3, "at": "q = (1/11, 1/11, 0)", "equivalent_wavevectors": 4, "frequency_cm-1": 33, "speed_km_per_s": 4.2, "lifetime_ps": 51, "percent_of_heat": 3.2}, {"branch": 2, "at": "q = (1/11, 0, 1/5)", "equivalent_wavevectors": 8, "frequency_cm-1": 21, "speed_km_per_s": 2.5, "lifetime_ps": 62, "percent_of_heat": 2.9}], "heat_capacity_weighted_anharmonic_linewidth_percent_of_frequency": 3.7, "cubic_forces_at_classical_thermal_displacements_percent_of_harmonic": 21, "four_phonon_percent_of_heat_carrying_phonons_scattering": 17, "tunnelling_percent_of_conductivity": 3}, "structure": {"cell": {"a": 5.733, "c": 10.897}, "sites": [["Cu", "4d", 0, 0.5, 0.25], ["Cd", "2a", 0, 0, 0], ["Si", "2b", 0, 0, 0.5], ["Se", "8i", 0.2229, 0.2229, 0.3687]], "relaxed_in": "r²SCAN", "starting_structure": "a calculated one from the Alexandria database"}, "ground_state": {"method": "r²SCAN", "program": "dft", "energy_above_hull_meV_per_atom": 0, "magnetic_order": "none"}, "notes_on_the_results": {"notes": ["The conductivity would be 22% higher without four-phonon scattering, and unchanged in the relaxation-time approximation.", "Our own correction for the longest sound waves, which phono3py's mesh samples poorly, gives 18% of the conductivity.", "Tunnelling isn't calculated again for the mean values without four-phonon scattering, with one isotope of each element and in grains, but is held at 0.12 W/(m K).", "By the fitted force constants, the lowest optical mode at Γ is 47 cm⁻¹, moving the atoms mostly perpendicular to c, with 37% of its kinetic energy on Cd, 35% on Se and 28% on Cu; and the lowest mode of the waves that double the cell, at q = (1/2, 1/2, 0), is 43 cm⁻¹, moving the atoms mostly perpendicular to c, with 54% of its kinetic energy on Cu and 46% on Se.", "A separate calculation of its harmonic spectrum, by frozen waves, found no imaginary mode at its own wavevectors."]}, "run_times": {"this_property": ["Drawing of randomly displaced supercells: 1 s on 4 vCPUs (AMD EPYC).", "r²SCAN single point, 54 runs: from 11 s (40 atoms, 9 k-points) to 43 s (40 atoms, 12 k-points) on 16 vCPUs, summing to 16 min.", "r²SCAN single point, 90 runs: from 16 s (24 atoms, 9 k-points) to 45 s (32 atoms, 12 k-points) on 4 vCPUs (AMD EPYC), summing to 48 min.", "r²SCAN DFPT permittivity and Born charges with their ground state (8 atoms, 200 k-points, further k-points of its own for the field's response): 35 s on 16 vCPUs (AMD EPYC).", "phono3py and FourPhonon, phonon Boltzmann transport with three-phonon scattering and randomly sampled four-phonon processes, after a fit of force constants to given forces (8 atoms, 1,210 three-phonon q-points): 2.1 min on 16 vCPUs (Intel Xeon).", "Together these used 8.3 vCPU-hours."]}}